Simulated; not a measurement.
{"formula": "CaMgSc4S8", "space_group": "R3m", "property": "infrared spectrum", "method": {"name": "r²SCAN, from the harmonic vibrations at Γ and the Born charges", "program": "dft", "known_error": "In our tests of r²SCAN on 200 measured infrared and Raman lines of 41 crystals, half of the frequencies were within 1.6% and nine in ten within 7%, soft ones worst, but no intensity was compared with a measurement."}, "notes": ["By symmetry, the optical modes are 10A1 + 13E, seen in both Raman and infrared spectra; and 3A2, seen in neither.", "Only a few kinds of bond are examined in naming a mode's motion, so it may also stretch others.", "The lines are at their harmonic, transverse frequencies. Stability away from Γ wasn't calculated. Intensities are areas, averaged over directions and for a mole of the formula as it's written. A relative one has the largest as 100, and is null where symmetry forbids the line. Brackets give the direction of the field that is absorbed. Only the main shares of the kinetic energy are given.", "The remaining notes are on the crystal's structure and ground state.", "The gap in r²SCAN is typically 20 to 30% too narrow, by our tests."], "structure": {"cell": {"a": 7.682, "c": 18.828}, "sites": [["Ca", "3a", 0, 0, 0], ["Mg", "3a", 0, 0, 0.3754], ["Sc", "3a", 0, 0, 0.7551], ["Sc", "9b", 0.1626, 0.8374, 0.2122], ["S", "3a", 0, 0, 0.1402], ["S", "3a", 0, 0, 0.6215], ["S", "9b", 0.1572, 0.8428, 0.464], ["S", "9b", 0.1854, 0.8146, 0.955]], "relaxed_in": "r²SCAN", "starting_structure": "a calculated one from the Alexandria database"}, "values": {"infrared_active_lines": 23, "strongest_line_cm-1": 214, "its_intensity_km_per_mol": 2643, "total_intensity_km_per_mol": 8869, "highest_polar_longitudinal_frequency_cm-1": 412, "lines": [{"frequency_cm-1": 92, "symmetry": "A2", "relative_intensity": null, "raman_active": false, "kinetic_energy": "Sc 63%, S 37%"}, {"frequency_cm-1": 92, "symmetry": "E (⊥ c)", "relative_intensity": 0, "raman_active": true, "kinetic_energy": "S 44%, Sc 40%, Mg 16%"}, {"frequency_cm-1": 107, "symmetry": "A1 (∥ c)", "relative_intensity": 3, "raman_active": true, "kinetic_energy": "S 47%, Ca 30%"}, {"frequency_cm-1": 109, "symmetry": "E (⊥ c)", "relative_intensity": 0, "raman_active": true, "kinetic_energy": "S 37%, Sc 31%, Ca 29%"}, {"frequency_cm-1": 128, "symmetry": "E (⊥ c)", "relative_intensity": 4, "raman_active": true, "kinetic_energy": "S 61%, Sc 31%"}, {"frequency_cm-1": 143, "symmetry": "E (⊥ c)", "relative_intensity": 3, "raman_active": true, "kinetic_energy": "Sc 56%, S 23%, Mg 16%"}, {"frequency_cm-1": 150, "symmetry": "A1 (∥ c)", "relative_intensity": 1, "raman_active": true, "kinetic_energy": "S 41%, Sc 38%, Ca 20%"}, {"frequency_cm-1": 168, "symmetry": "E (⊥ c)", "relative_intensity": 4, "raman_active": true, "kinetic_energy": "S 83%"}, {"frequency_cm-1": 180, "symmetry": "A2", "relative_intensity": null, "raman_active": false, "kinetic_energy": "S 97%", "motion": "stretches Sc–S"}, {"frequency_cm-1": 192, "symmetry": "E (⊥ c)", "relative_intensity": 0, "raman_active": true, "kinetic_energy": "S 98%"}, {"frequency_cm-1": 214, "symmetry": "E (⊥ c)", "relative_intensity": 100, "raman_active": true, "kinetic_energy": "S 57%, Sc 39%", "motion": "stretches Sc–S"}, {"frequency_cm-1": 220, "symmetry": "A1 (∥ c)", "relative_intensity": 18, "raman_active": true, "kinetic_energy": "S 68%, Mg 22%", "motion": "stretches Mg–S"}, {"frequency_cm-1": 229, "symmetry": "E (⊥ c)", "relative_intensity": 0, "raman_active": true, "kinetic_energy": "S 52%, Mg 35%", "motion": "stretches Mg–S"}, {"frequency_cm-1": 236, "symmetry": "A2", "relative_intensity": null, "raman_active": false, "kinetic_energy": "S 66%, Sc 34%", "motion": "stretches Sc–S"}, {"frequency_cm-1": 257, "symmetry": "E (⊥ c)", "relative_intensity": 0, "raman_active": true, "kinetic_energy": "S 81%", "motion": "stretches Sc–S"}, {"frequency_cm-1": 260, "symmetry": "A1 (∥ c)", "relative_intensity": 15, "raman_active": true, "kinetic_energy": "S 47%, Mg 40%", "motion": "stretches Mg–S"}, {"frequency_cm-1": 276, "symmetry": "E (⊥ c)", "relative_intensity": 9, "raman_active": true, "kinetic_energy": "S 52%, Sc 29%, Ca 16%", "motion": "stretches Sc–S"}, {"frequency_cm-1": 285, "symmetry": "A1 (∥ c)", "relative_intensity": 0, "raman_active": true, "kinetic_energy": "Sc 64%, S 20%"}, {"frequency_cm-1": 287, "symmetry": "A1 (∥ c)", "relative_intensity": 3, "raman_active": true, "kinetic_energy": "Sc 50%, S 33%"}, {"frequency_cm-1": 298, "symmetry": "E (⊥ c)", "relative_intensity": 38, "raman_active": true, "kinetic_energy": "S 44%, Sc 38%", "motion": "stretches Sc–S"}, {"frequency_cm-1": 303, "symmetry": "A1 (∥ c)", "relative_intensity": 41, "raman_active": true, "kinetic_energy": "S 58%, Sc 40%", "motion": "stretches Sc–S"}, {"frequency_cm-1": 316, "symmetry": "E (⊥ c)", "relative_intensity": 71, "raman_active": true, "kinetic_energy": "S 50%, Sc 45%", "motion": "stretches Sc–S"}, {"frequency_cm-1": 344, "symmetry": "A1 (∥ c)", "relative_intensity": 0, "raman_active": true, "kinetic_energy": "S 86%", "motion": "stretches Sc–S"}, {"frequency_cm-1": 353, "symmetry": "A1 (∥ c)", "relative_intensity": 13, "raman_active": true, "kinetic_energy": "S 66%, Sc 18%", "motion": "stretches Sc–S"}, {"frequency_cm-1": 364, "symmetry": "E (⊥ c)", "relative_intensity": 9, "raman_active": true, "kinetic_energy": "S 66%, Sc 16%"}, {"frequency_cm-1": 376, "symmetry": "A1 (∥ c)", "relative_intensity": 1, "raman_active": true, "kinetic_energy": "S 83%", "motion": "stretches Sc–S"}]}, "ground_state": {"method": "r²SCAN", "program": "dft", "energy_above_hull_meV_per_atom": 112, "magnetic_order": "none"}, "notes_on_the_results": {"notes": ["The Born charges, as means over directions and each element's atoms, are 2.54 for Ca, 2.24 for Mg, 3.55 for Sc and −2.37 for S. A line's dipole needn't follow from the mean Born charges, since their principal values run from 1.88 to 2.96 for Mg, from 2.65 to 4.68 for Sc and from −3.41 to −1.68 for S."]}, "run_times": {"this_property": ["r²SCAN DFPT Γ-point phonons, permittivity and Born charges with their ground state (14 atoms, 4×4×4 k-mesh, further k-points of its own for the field's response): 48 s on 16 vCPUs (Intel Xeon)."]}}